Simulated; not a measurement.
{"material": "amorphous Ta₄₃Hf₃₆Si₂₁ oxide", "family": "amorphous high-κ oxides", "design": {"base": "Ta", "second": "Hf", "second_percent": 36, "third": "Si", "third_percent": 21, "fourth": null, "fourth_percent": 0, "nitrogen": 0}, "nominal_atomic_percent": {"Hf": 11.2, "O": 68.9, "Si": 6.53, "Ta": 13.37}, "method": "The learned potential PET-MAD-S 1.6 cooled 6 melts of about 102 atoms (starting temperature 4400 to 4500 K) at 96 to 99 K/ps, with its pressure corrected to DFT's, to 45% of their starting temperature, and then to 300 K in a few ps. r²SCAN+rVV10 then relaxed each glass's atoms and volume at 0 K. Springs kept the hot anions from pairing. So fast a quench leaves more disorder than a real glass has, and the composition may really crystallise or unmix. VASP then calculated the cells in r²SCAN+rVV10 at one k-point, without spin. A cell counts as relaxed if no force is over 0.15 eV/Å. A learned potential proposes how the ions follow a strain or a field, and directions in which it slides are pinned. That can leave one cell's modulus a fifth too high. The moduli are Voigt's averages, an upper bound. Neighbours are counted within 1.32 times the cation's usual distance to its three nearest anions, and their means are over the cations. The mean bond length averages each kind of bond's median. The formation energy is from the elements' crystals and molecules, whose runs had their own cutoff and k-meshes, with no correction. The electrons' responses are plain r²SCAN's. The spectrum is of independent electrons on a finer mesh, with the empty bands raised by HSE06's shift. Tauc's line is fitted where α is 30,000 to 200,000 per cm, and no gap is given where it ends well below the cells' lowest transitions. The index is at 633 nm, from ε∞ in a finite field, with that spectrum's dispersion.", "check_against_measurements": {"summary": "Against measurements on dense films and bulk glasses of oxides and oxynitrides, this method's mean error, and its root-mean-square error in a change, were: density 1% low and 5% (45 cases); Young's modulus 18% low and 21% (29 cases); index 1% high and 3% (34 cases); dielectric constant κ 3% low and 37% (76 cases); Tauc gap 13% low and 23% (31 cases, and 1 with no value). Over amorphous materials of all sorts, they were 1% high and 2% for 50 bond lengths, and 1% high and 13% for 53 coordination numbers. No formation energy or thermal conductivity was compared.", "properties": {"density": {"bar": "met", "least_change_taken_as_resolved": "12%"}, "Young's modulus": {"bar": "missed, with an error in a change of 21% (23% among films), against a bar of 11% and 64% for predicting no change", "least_change_taken_as_resolved": "26%"}, "refractive index": {"bar": "missed, with an error in a change of 4.1% among films, against a bar of 3.5% and 19% for predicting no change", "least_change_taken_as_resolved": "7%"}, "dielectric constant κ": {"bar": "missed, with an error in a change of 37% (45% among films), against a bar of 15% and 90% for predicting no change", "least_change_taken_as_resolved": "57%"}, "Tauc gap": {"bar": "missed, with an error in a change of 23%, against a bar of 9% and 39% for predicting no change", "least_change_taken_as_resolved": "26%"}, "mean bond length": {"bar": "missed, with an error in a change of 2.7% among films, against a bar of 2% and 22% for predicting no change", "least_change_taken_as_resolved": "4%"}, "mean coordination number": {"bar": "missed, with an error in a change of 13% (15% among films), against a bar of 10% and 69% for predicting no change", "least_change_taken_as_resolved": "17%"}}}, "density_g_per_cm3": {"mean": 7.013, "standard_error": 0.121, "cells": 6}, "youngs_modulus_gpa": {"mean": 95.864, "standard_error": 5.122, "cells": 6}, "refractive_index": {"mean": 1.96, "standard_error": 0.018, "cells": 4}, "static_dielectric_constant": {"mean": 13.678, "standard_error": 0.78, "cells": 4}, "tauc_gap_ev": {"mean": 4.905, "standard_error": 0.029, "cells": 4}, "mean_coordination": {"mean": 5.463, "standard_error": 0.057, "cells": 6}, "mean_bond_length_angstrom": {"mean": 1.957, "standard_error": 0.007, "cells": 6}, "formation_energy_ev_per_atom": {"mean": -3.226, "standard_error": 0.008, "cells": 6}, "reuss_lower_bound_on_youngs_modulus_gpa": 84.076, "neighbours": {"Hf": {"O": {"number": 6.147, "median_distance_angstrom": 2.085}}, "O": {"Hf": {"number": 0.993, "median_distance_angstrom": 2.085}, "Si": {"number": 0.38, "median_distance_angstrom": 1.622}, "Ta": {"number": 1.093, "median_distance_angstrom": 1.956}}, "Si": {"O": {"number": 4.0, "median_distance_angstrom": 1.622}}, "Ta": {"O": {"number": 5.61, "median_distance_angstrom": 1.956}}}, "spectrum": {"note": "Near and below the gap it includes the defect states that so fast a quench leaves.", "photon_energy_ev": [3.9, 4.4, 4.9, 5.4, 5.9, 6.4, 6.9, 7.4, 7.9], "epsilon_2": [0.0, 0.0, 0.032, 0.376, 1.347, 2.647, 3.602, 4.04, 4.058]}, "notes_on_the_results": {"remarks": ["HSE06's highest filled and lowest empty levels at Γ, which may be a defect's, lie 4.95, 4.75, 4.74, 4.83 eV apart in the cells. It puts the six levels on each side of the gap 1.10 eV further apart, on average, than r²SCAN does.", "Tauc's line is fitted to the cells' mean r²SCAN spectrum of independent electrons, raised by that much, where α is 30,000 to 200,000 cm⁻¹. α first reaches 10,000 cm⁻¹ at 5.10 eV and 100,000 cm⁻¹ at 5.70 eV.", "The cells' own indices are 1.944, 1.997, 1.981, 1.919, and those cells' mean density is 6.995 g/cm³."]}, "run_times": ["melt and quench on the learned potential PET-MAD-S 1.6 (with VASP's single points, to correct its pressure), 6 runs (96 to 103 atoms): 8,028 to 10,809 s each on 4 vCPUs (AMD EPYC).", "r²SCAN+rVV10 relaxation in VASP, 6 runs (96 to 103 atoms): 424 to 1,534 s each on 16 vCPUs (AMD EPYC, Intel Xeon).", "r²SCAN response to a field in VASP, 4 runs (96 to 103 atoms): 1,162 to 3,221 s each on 16 vCPUs (AMD EPYC, Intel Xeon).", "r²SCAN+rVV10 force constants in VASP, 4 runs (96 to 103 atoms): 691 to 1,196 s each on 16 vCPUs (AMD EPYC, Intel Xeon).", "r²SCAN+rVV10 elastic constants in VASP, 6 runs (96 to 103 atoms): 841 to 1,343 s each on 16 vCPUs (AMD EPYC, Intel Xeon).", "HSE06 levels in VASP, 4 runs (96 to 103 atoms): 211 to 496 s each on 16 vCPUs (AMD EPYC, Intel Xeon).", "r²SCAN optical spectrum in VASP, 4 runs (96 to 103 atoms): 709 to 957 s each on 16 vCPUs (AMD EPYC, Intel Xeon).", "r²SCAN response to a field in VASP (again, by damped steps, as the Born charges had missed their sum rule), 2 runs (96 to 103 atoms): 1,661 to 2,785 s each on 16 vCPUs (Intel Xeon)."]}